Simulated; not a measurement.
{"formula": "Ba8W3Re2O24", "space_group": "R-3m", "property": "electric field gradients and quadrupole couplings", "method": {"name": "r²SCAN", "program": "dft", "known_error": "In our tests on 74 crystals, 83 quadrupole couplings of various elements lay typically 10% from the measured ones, and within 25% four times in five, though small ones can be far off."}, "notes": ["The gradients are for atoms at rest. Vzz is the tensor's principal value of largest size. A coupling is the size of eQVzz/h, for the isotope's tabulated quadrupole moment Q (Stone, IAEA, INDC(NDS)-0833, 2021). A site's number counts its element's sites in the structure's order. The gradients are calculated with harder PAW data than usual, which can change the gradients at elements other than Re by about a tenth.", "Spin–orbit coupling is left out, which can move the gradients at and beside W and Re. In our tests it moved some heavy elements' by next to nothing, and Bi's in Bi₂Se₃ by over half."], "values": {"sites": {"Ba1": {"Vzz_1e21_V_per_m2": -1.43, "asymmetry": 0.0, "isotope": "137Ba", "quadrupole_coupling_size_MHz": 8.13, "highest_NQR_line_MHz": 4.07}, "Ba2": {"Vzz_1e21_V_per_m2": -2.54, "asymmetry": 0.0, "isotope": "137Ba", "quadrupole_coupling_size_MHz": 14.5, "highest_NQR_line_MHz": 7.26}, "Ba3": {"Vzz_1e21_V_per_m2": 10.8, "asymmetry": 0.0, "isotope": "137Ba", "quadrupole_coupling_size_MHz": 61.9, "highest_NQR_line_MHz": 30.9}, "Ba4": {"Vzz_1e21_V_per_m2": -4.6, "asymmetry": 0.0, "isotope": "137Ba", "quadrupole_coupling_size_MHz": 26.2, "highest_NQR_line_MHz": 13.1}, "W1": {"Vzz_1e21_V_per_m2": 4.23, "asymmetry": 0.0}, "W2": {"Vzz_1e21_V_per_m2": 22.4, "asymmetry": 0.0}, "Re": {"Vzz_1e21_V_per_m2": 7.32, "asymmetry": 0.0, "Vzz_axis": "along c", "isotope": "187Re", "quadrupole_coupling_size_MHz": 343, "highest_NQR_line_MHz": 103}, "O1": {"Vzz_1e21_V_per_m2": 1.43, "asymmetry": 0.23, "isotope": "17O", "quadrupole_coupling_size_MHz": 0.883, "highest_NQR_line_MHz": 0.262}, "O2": {"Vzz_1e21_V_per_m2": 1.48, "asymmetry": 0.43, "isotope": "17O", "quadrupole_coupling_size_MHz": 0.918, "highest_NQR_line_MHz": 0.266}, "O3": {"Vzz_1e21_V_per_m2": -0.61, "asymmetry": 0.09, "isotope": "17O", "quadrupole_coupling_size_MHz": 0.377, "highest_NQR_line_MHz": 0.113}, "O4": {"Vzz_1e21_V_per_m2": 5.48, "asymmetry": 0.06, "isotope": "17O", "quadrupole_coupling_size_MHz": 3.39, "highest_NQR_line_MHz": 1.02}}}, "structure": {"cell": {"a": 5.742, "c": 57.179}, "sites": [["Ba", "6c", 0, 0, 0.1493], ["Ba", "6c", 0, 0, 0.2288], ["Ba", "6c", 0, 0, 0.3151], ["Ba", "6c", 0, 0, 0.385], ["W", "3a", 0, 0, 0], ["W", "6c", 0, 0, 0.0826], ["Re", "6c", 0, 0, 0.4608], ["O", "18h", 0.1544, 0.8456, 0.4778], ["O", "18h", 0.1588, 0.8412, 0.9314], ["O", "18h", 0.1594, 0.8406, 0.019], ["O", "18h", 0.1632, 0.8368, 0.5589]], "relaxed_in": "r²SCAN", "starting_structure": "a calculated one from the Materials Project"}, "ground_state": {"method": "r²SCAN", "program": "dft", "energy_above_hull_meV_per_atom": 48, "magnetic_order": "none"}, "notes_on_the_results": {"notes": ["By Löwdin's projections, Re's d orbitals hold 4.52 electrons, and dxy + dx²−y² − (dxz + dyz)/2 − dz² is 0.00, with z along the axis of Vzz. These counts move charge from anions to cations, so they compare only between sites with like neighbours, and to about 0.03 electron. A positive imbalance makes Vzz more positive, but uneven p orbitals, which aren't counted, often outweigh it.", "At Ba1, Ba2, Ba3, Ba4, W1, W2, O1, O2, O3 and O4, a coarser mesh of k-points may change the gradient by up to a quarter, or by 0.04 × 10²¹ V/m² where it is small."]}, "run_times": {"this_property": ["r²SCAN single point with electric field gradients, 2 runs (37 atoms, 800 eV cutoff): 48 s (98 k-points) and 61 s (196 k-points) on 16 vCPUs (AMD EPYC).", "r²SCAN single point (37 atoms, 196 k-points): 29 s on 16 vCPUs (AMD EPYC).", "Together these used 37 vCPU-minutes."]}}